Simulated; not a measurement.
{"material": "amorphous La₆₁Si₃₉ oxide", "family": "amorphous high-κ oxides", "design": {"base": "La", "second": "Si", "second_percent": 39, "third": null, "third_percent": 0, "fourth": null, "fourth_percent": 0, "nitrogen": 0}, "nominal_atomic_percent": {"La": 22.63, "O": 62.89, "Si": 14.47}, "method": "One cell of this glass, which learned potentials quenched from the melt and DFT then relaxed. One cell's values scatter about the glass's. Springs kept the hot anions from pairing. So fast a quench leaves more disorder than a real glass has, and the composition may really crystallise or unmix. VASP then calculated the cells in r²SCAN+rVV10 at one k-point, without spin. A cell counts as relaxed if no force is over 0.15 eV/Å. A learned potential proposes how the ions follow a strain or a field, and directions in which it slides are pinned. That can leave one cell's modulus a fifth too high. The moduli are Voigt's averages, an upper bound. Neighbours are counted within 1.32 times the cation's usual distance to its three nearest anions, and their means are over the cations. The mean bond length averages each kind of bond's median. The formation energy is from the elements' crystals and molecules, whose runs had their own cutoff and k-meshes, with no correction. The electrons' responses are plain r²SCAN's. The spectrum is of independent electrons on a finer mesh, with the empty bands raised by HSE06's shift. Tauc's line is fitted where α is 30,000 to 200,000 per cm, and no gap is given where it ends well below the cells' lowest transitions. The index is at 633 nm, from ε∞ in a finite field, with that spectrum's dispersion.", "check_against_measurements": {"summary": "Against measurements on dense films and bulk glasses of oxides and oxynitrides, this method's mean error, and its root-mean-square error in a change, were: density 1% low and 5% (45 cases); Young's modulus 18% low and 21% (29 cases); index 1% high and 3% (34 cases); dielectric constant κ 3% low and 37% (76 cases); Tauc gap 13% low and 23% (31 cases, and 1 with no value). Over amorphous materials of all sorts, they were 1% high and 2% for 50 bond lengths, and 1% high and 13% for 53 coordination numbers. No formation energy or thermal conductivity was compared.", "properties": {"density": {"bar": "met", "least_change_taken_as_resolved": "12%"}, "Young's modulus": {"bar": "missed, with an error in a change of 21% (23% among films), against a bar of 11% and 64% for predicting no change", "least_change_taken_as_resolved": "26%"}, "refractive index": {"bar": "missed, with an error in a change of 4.1% among films, against a bar of 3.5% and 19% for predicting no change", "least_change_taken_as_resolved": "7%"}, "dielectric constant κ": {"bar": "missed, with an error in a change of 37% (45% among films), against a bar of 15% and 90% for predicting no change", "least_change_taken_as_resolved": "57%"}, "Tauc gap": {"bar": "missed, with an error in a change of 23%, against a bar of 9% and 39% for predicting no change", "least_change_taken_as_resolved": "26%"}, "mean bond length": {"bar": "missed, with an error in a change of 2.7% among films, against a bar of 2% and 22% for predicting no change", "least_change_taken_as_resolved": "4%"}, "mean coordination number": {"bar": "missed, with an error in a change of 13% (15% among films), against a bar of 10% and 69% for predicting no change", "least_change_taken_as_resolved": "17%"}}}, "atoms_in_the_cell": {"La": 22, "O": 61, "Si": 14}, "density_g_per_cm3": 5.148, "youngs_modulus_gpa": 73.199, "mean_coordination": 5.889, "mean_bond_length_angstrom": 2.275, "formation_energy_ev_per_atom": -3.541, "bulk_modulus_gpa": 82.778, "shear_modulus_gpa": 27.058, "failures": [], "structure_from_the_learned_potential": {"cubic_cell_side_angstrom": 11.282, "positions_angstrom": {"La": [[4.262, 4.824, 9.842], [4.064, 10.663, 2.159], [6.754, 5.513, 3.807], [7.489, 5.061, 8.108], [10.024, 4.086, 2.084], [7.762, 1.318, 3.216], [9.646, 1.231, 0.042], [4.396, 10.803, 6.286], [0.521, 4.828, 10.03], [6.222, 8.535, 8.671], [2.602, 8.149, 10.116], [7.928, 0.843, 7.859], [3.473, 6.328, 6.624], [1.709, 8.455, 3.393], [8.976, 8.647, 2.696], [0.816, 0.905, 8.003], [2.976, 4.314, 2.569], [4.905, 1.106, 9.996], [0.777, 1.345, 3.819], [7.395, 6.603, 0.329], [10.023, 9.219, 9.399], [9.717, 7.511, 6.317]], "O": [[5.407, 3.096, 0.031], [5.631, 10.719, 0.254], [8.319, 0.237, 5.238], [1.494, 2.653, 1.701], [11.201, 5.749, 0.92], [0.634, 4.174, 3.652], [7.431, 1.827, 10.184], [0.414, 7.559, 10.496], [2.318, 6.035, 4.036], [9.927, 0.487, 9.009], [8.044, 3.008, 6.821], [8.067, 10.989, 1.422], [2.507, 6.035, 9.05], [1.189, 10.209, 9.488], [10.84, 0.492, 5.931], [11.224, 8.168, 1.947], [0.622, 3.283, 8.018], [4.964, 7.348, 10.883], [10.351, 5.379, 7.883], [2.428, 3.281, 10.559], [3.605, 4.087, 7.113], [5.504, 6.087, 1.848], [10.082, 1.628, 2.586], [10.769, 10.357, 0.18], [5.499, 6.22, 8.223], [2.03, 10.608, 6.692], [4.982, 2.057, 5.936], [8.334, 5.387, 5.829], [7.414, 7.995, 4.429], [7.745, 9.795, 10.251], [5.086, 3.743, 3.787], [3.434, 1.453, 7.91], [5.835, 11.023, 8.17], [2.977, 2.317, 4.16], [3.162, 5.88, 0.695], [1.032, 1.05, 10.912], [5.055, 9.52, 4.192], [10.109, 9.504, 4.646], [3.182, 8.654, 7.904], [2.178, 9.954, 0.578], [5.147, 6.869, 4.94], [7.83, 2.941, 1.265], [8.433, 6.131, 2.302], [2.179, 8.2, 5.644], [10.993, 6.646, 4.435], [3.43, 1.199, 0.623], [3.7, 8.178, 1.899], [8.227, 7.384, 8.385], [1.084, 5.185, 6.149], [2.063, 10.755, 3.407], [5.305, 1.064, 3.604], [8.338, 3.478, 4.12], [9.406, 7.744, 0.213], [9.168, 9.898, 7.066], [6.978, 8.706, 1.327], [10.382, 3.603, 5.837], [10.412, 3.373, 11.152], [5.515, 2.973, 8.422], [7.367, 4.536, 10.415], [0.377, 8.512, 7.525], [5.868, 8.867, 6.474]], "Si": [[9.652, 10.679, 5.689], [2.122, 2.089, 0.334], [11.248, 4.341, 7.02], [8.782, 3.808, 5.63], [1.821, 9.025, 6.987], [4.345, 6.945, 1.105], [7.015, 3.105, 11.153], [4.579, 2.312, 4.337], [7.106, 10.073, 0.452], [10.919, 7.305, 0.623], [1.01, 10.667, 11.045], [0.848, 5.51, 4.536], [5.884, 8.334, 4.928], [4.331, 2.698, 7.334]]}}, "structure_relaxed_by_dft": {"cubic_cell_side_angstrom": 11.259, "positions_angstrom": {"La": [[4.303, 4.819, 9.859], [4.071, 10.632, 2.138], [6.745, 5.498, 3.798], [7.506, 5.072, 8.111], [10.012, 4.085, 2.073], [7.741, 1.336, 3.212], [9.615, 1.229, 0.036], [4.365, 10.763, 6.254], [0.56, 4.811, 10.014], [6.205, 8.533, 8.657], [2.605, 8.131, 10.105], [7.903, 0.844, 7.842], [3.479, 6.317, 6.631], [1.712, 8.432, 3.406], [8.969, 8.608, 2.697], [0.804, 0.912, 7.986], [2.985, 4.293, 2.563], [4.868, 1.114, 9.974], [0.78, 1.336, 3.813], [7.375, 6.615, 0.319], [9.997, 9.189, 9.385], [9.696, 7.497, 6.292]], "O": [[5.365, 3.077, 0.072], [5.576, 10.636, 0.183], [8.283, 0.249, 5.223], [1.497, 2.66, 1.697], [11.236, 5.728, 0.939], [0.629, 4.152, 3.654], [7.392, 1.831, 10.167], [0.438, 7.531, 10.47], [2.317, 6.025, 4.012], [9.892, 0.498, 8.99], [8.017, 3.015, 6.826], [7.998, 11.01, 1.409], [2.54, 6.013, 9.042], [1.176, 10.188, 9.448], [10.806, 0.515, 5.926], [11.213, 8.156, 1.942], [0.646, 3.279, 8.005], [4.958, 7.331, 10.861], [10.322, 5.367, 7.887], [2.458, 3.267, 10.529], [3.609, 4.071, 6.969], [5.496, 6.06, 1.845], [10.065, 1.626, 2.556], [10.739, 10.335, 0.183], [5.507, 6.21, 8.216], [2.008, 10.598, 6.66], [4.997, 2.01, 5.929], [8.323, 5.392, 5.82], [7.41, 7.99, 4.426], [7.745, 9.757, 10.239], [5.099, 3.715, 3.771], [3.401, 1.458, 7.895], [5.807, 10.994, 8.161], [2.978, 2.294, 4.172], [3.153, 5.855, 0.699], [1.029, 1.053, 10.876], [5.021, 9.49, 4.18], [10.095, 9.502, 4.624], [3.18, 8.673, 7.912], [2.187, 9.934, 0.553], [5.142, 6.839, 4.927], [7.818, 2.956, 1.271], [8.414, 6.121, 2.289], [2.193, 8.178, 5.651], [10.966, 6.644, 4.418], [3.425, 1.184, 0.637], [3.68, 8.163, 1.888], [8.223, 7.382, 8.399], [1.077, 5.203, 6.145], [2.079, 10.729, 3.398], [5.3, 1.034, 3.582], [8.32, 3.477, 4.113], [9.405, 7.697, 0.196], [9.135, 9.877, 7.049], [6.959, 8.698, 1.35], [10.366, 3.597, 5.833], [10.388, 3.377, 11.115], [5.469, 2.985, 8.42], [7.271, 4.547, 10.406], [0.364, 8.483, 7.507], [5.842, 8.849, 6.461]], "Si": [[9.623, 10.672, 5.674], [2.122, 2.081, 0.331], [11.231, 4.34, 7.015], [8.764, 3.805, 5.628], [1.81, 9.016, 6.985], [4.336, 6.926, 1.11], [6.974, 3.101, 11.15], [4.585, 2.284, 4.33], [7.072, 10.053, 0.446], [10.923, 7.276, 0.625], [1.004, 10.644, 11.012], [0.846, 5.501, 4.524], [5.869, 8.312, 4.916], [4.31, 2.691, 7.302]]}}, "run_times": ["melt and quench on the learned potential PET-MAD-S 1.6 (with VASP's single points, to correct its pressure), 6 runs (97 atoms): 7,236 to 8,471 s each on 4 vCPUs (AMD EPYC).", "r²SCAN+rVV10 relaxation in VASP, 6 runs (97 atoms): 580 to 2,068 s each on 16 vCPUs (AMD EPYC, Intel Xeon).", "r²SCAN response to a field in VASP, 4 runs (97 atoms): 1,646 to 3,137 s each on 16 vCPUs (AMD EPYC, Intel Xeon).", "r²SCAN+rVV10 force constants in VASP, 4 runs (97 atoms): 828 to 1,631 s each on 16 vCPUs (AMD EPYC).", "r²SCAN+rVV10 elastic constants in VASP, 6 runs (97 atoms): 1,251 to 2,744 s each on 16 vCPUs (AMD EPYC, Intel Xeon).", "HSE06 levels in VASP, 4 runs (97 atoms): 268 to 421 s each on 16 vCPUs (AMD EPYC, Intel Xeon).", "r²SCAN optical spectrum in VASP, 4 runs (97 atoms): 1,192 to 1,765 s each on 16 vCPUs (AMD EPYC)."]}